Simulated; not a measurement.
{"formula": "YSc2Ni", "space_group": "Immm", "property": "electric field gradients and quadrupole couplings", "method": {"name": "r²SCAN", "program": "our DFT code", "known_error": "In our tests on 74 crystals, 83 quadrupole couplings of various elements lay typically 10% from the measured ones, and within 25% four times in five, though small ones can be far off."}, "notes": ["The gradients are for atoms at rest. Vzz is the tensor's principal value of largest size. A coupling is the size of eQVzz/h, for the isotope's tabulated quadrupole moment Q (Stone, IAEA, INDC(NDS)-0833, 2021).", "The gradient at Ni is less sure than the known error says. In our repeats of gradients over 0.3 × 10²¹ V/m² that passed our other checks, our DFT code's and VASP's sizes differed by over a quarter at 17 of 48 sites of Ni and 12 of 44 of Ir, against 4% of all others."], "caution": "Some of these results are doubtful; see the notes after them.", "values": {"sites": {"Y": {"Vzz_1e21_V_per_m2": -4.54, "asymmetry": 0.75}, "Sc": {"Vzz_1e21_V_per_m2": 3.27, "asymmetry": 0.17, "Vzz_axis": "along b", "isotope": "45Sc", "quadrupole_coupling_size_MHz": 17.4, "highest_NQR_line_MHz": 3.72}, "Ni": {"Vzz_1e21_V_per_m2": 3.92, "asymmetry": 0.99, "isotope": "61Ni", "quadrupole_coupling_size_MHz": 15.4, "highest_NQR_line_MHz": 8.85}}}, "structure": {"cell": {"a": 3.361, "b": 5.045, "c": 10.445}, "sites": [["Y", "2a", 0, 0, 0], ["Sc", "4j", 0.5, 0, 0.3042], ["Ni", "2c", 0.5, 0.5, 0]], "relaxed_in": "r²SCAN", "starting_structure": "a calculated one from the Alexandria database"}, "ground_state": {"method": "r²SCAN", "program": "our DFT code", "energy_above_hull_meV_per_atom": 82, "magnetic_order": "none"}, "notes_on_the_results": {"notes": ["At Y and Ni, a coarser mesh of k-points may change the gradient by up to a quarter, or by 0.04 × 10²¹ V/m² where it is small.", "Where the asymmetry is near 1, Vzz's sign and axis say little.", "The remaining notes are on the crystal's structure and ground state.", "Another structure of this formula, one from Alexandria in space group Pnma, lies 59 meV per atom below the crystal."]}, "run_times": {"this_property": ["Our DFT code, r²SCAN single point with electric field gradients, 2 runs (4 atoms): 17 s (4,608 k-points) and 52 s (11,979 k-points) on 16 vCPUs (Intel Xeon)."]}}